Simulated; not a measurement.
{"formula": "YAgP2Se6", "space_group": "P-31c", "property": "electronic permittivity and Born charges", "method": {"name": "HSE06 perturbation theory, with the ions held, on the structure from r²SCAN+rVV10", "program": "dft", "known_error": "In our tests of HSE06 on 19 crystals without moments, the electronic permittivity was typically 2% from the measured one, and at worst 35% too low."}, "notes": ["The indices and the reflectance, at normal incidence, hold well below the gap and above the vibrations, and the polarisability is by Clausius and Mossotti's relation. A single permittivity is a mean over directions, and the single index and the reflectance follow from the mean electronic permittivity. The principal indices are listed lowest first, and the birefringence is their spread.", "Tensors have x along a and y in the plane of a and b, and a Born tensor is that of the atom at its site's listed position, with a row for each direction of the field.", "The structure's stability wasn't tested in HSE06.", "The remaining notes are on the crystal's structure and ground state.", "r²SCAN+rVV10 puts Cu's and Ag's filled d levels too high, so such a compound's gap is typically 0.6 to 1.1 eV too narrow, and can close."], "caution": "Some of these results are doubtful; see the notes after them.", "values": {"electronic_permittivity": 6.4, "refractive_index": 2.53, "principal_refractive_indices": [2.254, 2.657, 2.657], "birefringence": 0.403, "reflectance_below_the_gap": 0.188, "electronic_polarisability_Å3_per_formula_unit": 39.1, "electronic_permittivity_tensor": [[7.06, 0, 0], [0, 7.06, 0], [0, 0, 5.08]], "born_charges_e": [{"site": "Ag", "mean": 1.36, "tensor": [[1.58, 0, 0], [0, 1.58, 0], [0, 0, 0.93]]}, {"site": "Y", "mean": 3.22, "tensor": [[3.88, 0, 0], [0, 3.88, 0], [0, 0, 1.9]]}, {"site": "P", "mean": 1.85, "tensor": [[2.55, -0.23, 0], [0.23, 2.55, 0], [0, 0, 0.47]]}, {"site": "Se", "mean": -1.38, "tensor": [[-1.28, -0.16, -0.02], [-0.08, -2.24, 0.27], [-0.04, 0.04, -0.63]]}]}, "structure": {"cell": {"a": 6.601, "c": 13.504}, "sites": [["Ag", "2c", "1/3", "2/3", 0.25], ["Y", "2a", 0, 0, 0.25], ["P", "4f", "1/3", "2/3", 0.6663], ["Se", "12i", 0.0195, 0.3477, 0.6173]], "relaxed_in": "r²SCAN+rVV10", "starting_structure": "a guess, made by putting other elements into another crystal's structure, and relaxing or resizing it with learned potentials"}, "ground_state": {"method": "r²SCAN+rVV10", "program": "dft", "energy_above_hull_meV_per_atom": 0, "magnetic_order": "none"}, "notes_on_the_results": {"notes": ["Those differ slightly, which adds to the error of any difference between the runs, and can by itself fail a check.", "The field's first k-mesh was too coarse, so HSE06's response is from a finer one."]}, "run_times": {"this_property": ["HSE06 single point (20 atoms, 12 k-points): 31 s on 16 vCPUs (Intel Xeon).", "HSE06 DFPT permittivity and Born charges with their ground state (20 atoms, 12 k-points): 8.6 min on 32 vCPUs (Intel Xeon).", "r²SCAN DFPT permittivity and Born charges with their ground state (20 atoms, 12 k-points): 2.9 min on 16 vCPUs (Intel Xeon).", "r²SCAN DFPT permittivity and Born charges with their ground state (20 atoms, 32 k-points, further k-points of its own for the field's response): 30 s on 16 vCPUs (AMD EPYC).", "HSE06 DFPT permittivity and Born charges with their ground state (20 atoms, 48 k-points, further k-points of its own for the field's response): 3.6 min on 32 vCPUs (Intel Xeon).", "Together these used 7.6 vCPU-hours."]}}